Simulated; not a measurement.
{"formula": "LaCmS3", "space_group": "Pnma", "property": "band gap", "method": {"name": "HSE06, without phonons or spin–orbit coupling, but for the values that name the coupling", "program": "dft", "known_error": "We have no test on such magnets, and in our tests on four magnetic dioxides of actinides HSE06 missed the measured gap by 0.3 eV on average."}, "notes": ["Whether the gap is direct is judged in the zone of the magnetic cell, which is twice as large as the crystal's primitive cell and folds its bands.", "That is with the moments along c, and is only an estimate, since a magnet's band edges may be other states in the two methods.", "The remaining notes are on the crystal's structure and ground state.", "Nearly all the compounds of Cm from which the hull is built are copies of like elements' compounds, so a missing competing phase is likelier than usual.", "r²SCAN can choose the wrong magnetic order, or give one to a crystal that really has none."], "values": {"band_gap_eV": 1.64, "gap_type": "indirect, but nearly direct", "least_direct_gap_eV": 1.66, "band_gap_with_spin_orbit_eV": 1.57}, "structure": {"cell": {"a": 7.527, "b": 4.098, "c": 15.645}, "sites": [["La", "4c", 0.1437, 0.25, 0.2015], ["Cm", "4c", 0.2674, 0.25, 0.9559], ["S", "4c", 0.0126, 0.25, 0.3945], ["S", "4c", 0.1495, 0.25, 0.7829], ["S", "4c", 0.3728, 0.25, 0.5629]], "relaxed_in": "r²SCAN", "starting_structure": "a guess, made by putting other elements into another crystal's structure, with its cell estimated from like compounds, by learned potentials and a fit to DFT's volumes"}, "ground_state": {"method": "r²SCAN", "program": "dft", "energy_above_hull_meV_per_atom": 0, "band_gap_eV": 1.2, "band_gap_with_spin_orbit_eV": 1.13, "magnetic_order": "antiferromagnetic"}, "notes_on_the_results": {"notes": ["The gap with spin–orbit coupling is HSE06's, less the 0.07 eV that the coupling takes from the gap in r²SCAN on this structure."]}, "run_times": {"this_property": ["HSE06 single point with band energies (40 atoms, 4 k-points, bands at 5 k-points, spin-polarised): 21 min on 32 vCPUs (Intel Xeon).", "PBEsol+U single point (40 atoms, 3 k-points, spin-polarised): 37 s on 4 vCPUs (Intel Xeon).", "HSE06 single point (40 atoms, 4 k-points, spin-polarised): 9.4 min on 32 vCPUs (Intel Xeon).", "Together these used 16 vCPU-hours."]}}